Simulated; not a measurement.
{"formula": "AgUSe3", "space_group": "R-3", "property": "Bader charges", "method": {"name": "r²SCAN+rVV10, with Bader's analysis of the density", "program": "our DFT code", "known_error": "In our tests on over 100 crystals, our DFT code's and VASP's mean charges of an element differed by 0.01 e in the median, and by about 0.3 e at most, in perchlorates, where our DFT code's match a calculation with all the electrons."}, "notes": ["A Bader charge is not an oxidation state: in a salt it's usually smaller, and in an alloy it also counts how the atoms share the space.", "Our own script averages the atoms' charges, and gives any maximum of the density on a bond between two like atoms of a non-metal or metalloid to those atoms.", "The values leave out spin–orbit coupling.", "The remaining notes are on the crystal's structure and ground state.", "A partly filled 5f shell has several states in r²SCAN, and a calculation can end in one that is up to 0.1 eV per atom above the lowest, with another gap and another ranking of the magnetic orders.", "The ground state's moments on uranium are the spins alone, without the orbital moments that spin–orbit coupling brings. The real moments on uranium, and their order, may be quite different, or they may vanish.", "r²SCAN puts the filled 5f levels of uranium too high and the empty ones too low, so the real gap may be much wider than r²SCAN's.", "With spin–orbit coupling a gap in r²SCAN+rVV10 is usually too narrow, so it needn't be nearer the real one than the gap without.", "r²SCAN+rVV10 can choose the wrong magnetic order, or give one to a crystal that really has none."], "caution": "The crystal's structure or ground state is in some doubt; see the notes after the results.", "values": {"mean_charges_e": {"Ag": 0.44, "U": 1.97, "Se": -0.8}, "mean_basin_volumes_Å3": {"Ag": 19.8, "U": 19.7, "Se": 30.9}}, "structure": {"cell": {"a": 7.032, "c": 18.502}, "sites": [["Ag", "6c", 0, 0, 0.1505], ["U", "6c", 0, 0, 0.3367], ["Se", "18f", 0.0085, 0.3549, 0.9172]], "relaxed_in": "r²SCAN+rVV10", "starting_structure": "a calculated one from the Alexandria database"}, "ground_state": {"method": "r²SCAN+rVV10", "program": "our DFT code", "energy_above_hull_meV_per_atom": 59, "magnetic_order": "antiferromagnetic", "kind_of_order_is_decided_in_this_method": false}, "notes_on_the_results": {"notes": ["The remaining notes are on the crystal's structure and ground state.", "The magnetic order is undecided, since the states that were compared may fill their orbitals differently.", "An earlier run with moments ended about 44 meV per atom below the ground state that is given, in a state of the electrons that the final runs didn't find again. So the crystal's energy is probably too high by about that, and the differences between its magnetic orders are in doubt."]}, "run_times": {"this_property": ["Our DFT code, r²SCAN+rVV10 single point with Bader charges (10 atoms, 162 k-points, spin-polarised): 38 s on 16 vCPUs (AMD EPYC)."]}}